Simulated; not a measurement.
{"material": "LaIr₂ on BP(001)", "family": "metallic compounds on III–V and II–VI semiconductors", "design": {"semiconductor": "BP", "face": "(001)", "contact": "LaIr2"}, "name": "LaIr₂ on BP(001)", "semiconductor": "BP", "semiconductor_face": "(001)", "contact": "LaIr2", "contact_structure": "relaxed from COD 2310884", "contact_space_group": "Fd-3m", "spin": "none, so any magnetic order is left out", "terminating_element": null, "segregated_element": null, "method": "Periodic cells of alternating semiconductor and contact, each with two interfaces and its own orientation of the contact, which takes the strain. The learned potential PET-MAD chose each cell's endings and arrangement. Our DFT code then relaxed all but the semiconductor's middle in r²SCAN (PAW, 480 eV). A barrier joins r²SCAN's Fermi level to the bulk's HSE06 band edges through the electrostatic potential in that middle, with spin–orbit coupling in the valence edge. It and the interface energy are means of the cell's two interfaces. The interface energy is against the bulk semiconductor and the strained contact, whose strain energy is the learned potential's, at the chemical potentials given, and against the pure element for any added atoms. A relaxation has settled once its forces are under 0.12 eV/Å and the next step promises under 0.03 eV, or once they are under 0.35 eV/Å and two steps have gained under 0.03 eV.", "check_against_measurements": {"summary": "This method failed its comparison with measurements on such contacts. Against 47 published barriers of cleanly laid contacts on III–V crystals, nearly all pure metals and two on an antimony-covered face, it was 0.30 eV off (root mean square), and 0.19 eV too low on average. The difference between two contacts on one crystal was 0.22 eV off, which is worse than the 0.17 eV of predicting none, though the difference between two semiconductors under one metal did beat that. These compounds, the ordered alloys and interface energies are unchecked. So these values are this method's, and aren't known to be a real contact's.", "properties": {}}, "notes": ["every interface is clean and at 0 K; the search lets the outer 3 to 4 Å of each crystal mix, which for a reactive metal can take up most or all of the contact, as that may be only 11 Å thick", "the search is short and can miss the lowest arrangement, and the barriers have no image lowering or band bending", "the k-mesh is shifted to leave out the zone's centre, so states at a band's very edge aren't sampled; a negative barrier means that the Fermi level lies in the band, and its size is rough", "VASP supplied the band edges' small steps from the k-mesh to the true extrema, and the spin–orbit shift"], "caution": "Some of these results are doubtful; see the notes after them.", "electron_barrier_eV": 1.44, "hole_barrier_eV": 0.51, "hse06_band_gap_eV": 1.95, "interface_energy_J_per_m2": 0.46, "values_are": "means over the cells", "cells_without_a_result": 0, "barrier_standard_error_eV": 0.24, "barrier_standard_error_is": "from the difference between a cell's two interfaces", "chemical_potentials_against_the_elements_eV": {"B": -0.48, "P": -0.48, "La": -1.18, "Ir": -0.59}, "cells": [{"contact_face": "(100)", "contact_strains_percent": [-7.0, -7.0], "area_angstrom2": 51.3, "formula": "B50Ir21La11P57", "electron_barrier_eV": 1.44, "hole_barrier_eV": 0.51, "interface_energy_J_per_m2": 0.46, "rough_electron_barriers_at_the_semiconductors_upper_and_lower_faces_from_the_field_in_its_middle_eV": [1.2, 1.68], "k_mesh": [4, 4, 1], "largest_force_eV_per_angstrom": 0.096, "relaxation_settled": true, "thickest_mixed_layer_angstrom": 1.6, "contact_atoms": 32, "contact_atoms_over_3.6_angstrom_from_the_semiconductors": 16, "structure_from_the_learned_potential": {"lattice_angstrom": [[3.205, 6.409, 0.0], [-6.409, 3.205, 0.0], [1.679, 1.397, 37.619]], "species": ["La", "La", "Ir", "Ir", "Ir", "Ir", "P", "La", "La", "Ir", "Ir", "P", "P", "P", "P", "P", "B", "B", "B", "B", "B", "P", "P", "P", "P", "P", "B", "B", "B", "B", "B", "P", "P", "P", "P", "P", "B", "B", "B", "B", "B", "P", "P", "P", "P", "P", "B", "B", "B", "B", "B", "P", "P", "P", "P", "P", "B", "B", "B", "B", "B", "P", "P", "P", "P", "P", "B", "B", "B", "B", "B", "P", "P", "P", "P", "P", "B", "B", "B", "B", "B", "P", "P", "P", "P", "P", "B", "B", "B", "B", "B", "P", "P", "P", "P", "P", "B", "B", "B", "B", "B", "P", "P", "P", "P", "P", "B", "B", "B", "B", "B", "P", "P", "P", "P", "P", "La", "Ir", "Ir", "Ir", "La", "La", "P", "Ir", "Ir", "Ir", "Ir", "La", "La", "Ir", "Ir", "Ir", "Ir", "La", "La", "Ir", "Ir", "Ir", "Ir"], "cartesian_positions_angstrom": [[-3.191, 4.906, -15.325], [1.584, 6.456, -15.113], [1.199, 3.612, -14.447], [-1.252, 2.954, -14.375], [-0.554, 8.219, -14.239], [-2.952, 7.764, -13.972], [-2.855, 3.26, -12.745], [-0.858, 5.487, -12.517], [-5.562, 4.535, -12.478], [1.862, 4.871, -11.992], [-1.85, 1.372, -11.949], [-1.603, 3.196, -10.318], [1.634, 3.27, -10.305], [1.612, 6.357, -10.191], [-4.805, 2.777, -10.129], [-1.618, 6.897, -10.114], [0.014, 3.199, -9.159], [-3.168, 3.156, -9.098], [-3.233, 6.473, -9.079], [-0.005, 6.446, -9.051], [-3.195, 9.568, -9.037], [-3.202, 4.81, -8.008], [-0.031, 4.8, -7.977], [0.03, 1.607, -7.977], [-3.148, 1.608, -7.899], [-3.253, 8.01, -7.878], [-4.789, 4.81, -6.83], [-1.618, 4.803, -6.828], [-1.595, 8.01, -6.799], [-1.561, 1.606, -6.789], [1.56, 4.807, -6.783], [-4.8, 3.21, -5.678], [1.594, 3.197, -5.672], [1.602, 6.412, -5.661], [-1.594, 3.211, -5.672], [-1.603, 6.403, -5.676], [-0.002, 6.411, -4.532], [-3.2, 3.206, -4.536], [-3.207, 6.409, -4.537], [0.005, -0.002, -4.534], [0.0, 3.205, -4.531], [-3.205, 1.602, -3.399], [-3.205, 4.807, -3.399], [-3.205, 8.012, -3.399], [0.0, 1.602, -3.399], [0.0, 4.807, -3.399], [1.602, 4.807, -2.266], [-1.602, 1.602, -2.266], [-1.602, 4.807, -2.266], [-1.602, 8.012, -2.266], [-4.807, 4.807, -2.266], [1.602, 6.409, -1.133], [-1.602, 3.205, -1.133], [-1.602, 6.409, -1.133], [-4.807, 3.205, -1.133], [1.602, 3.205, -1.133], [-3.205, 6.409, 0.0], [0.0, 0.0, 0.0], [0.0, 3.205, 0.0], [0.0, 6.409, 0.0], [-3.205, 3.205, 0.0], [-3.205, 8.012, 1.133], [0.0, 1.602, 1.133], [0.0, 4.807, 1.133], [-3.205, 1.602, 1.133], [-3.205, 4.807, 1.133], [-1.602, 4.807, 2.266], [-1.602, 8.012, 2.266], [-4.807, 4.807, 2.266], [1.602, 4.807, 2.266], [-1.602, 1.602, 2.266], [-1.602, 6.409, 3.399], [-4.807, 3.205, 3.399], [1.602, 3.205, 3.399], [1.602, 6.409, 3.399], [-1.602, 3.205, 3.399], [-0.0, 3.207, 4.536], [-0.0, 6.41, 4.537], [-3.205, 3.202, 4.536], [-3.203, 6.408, 4.535], [-0.0, 0.001, 4.537], [0.0, 4.81, 5.672], [-3.208, 1.601, 5.673], [-3.206, 4.802, 5.668], [-3.206, 8.009, 5.67], [-0.004, 1.607, 5.67], [-4.809, 4.813, 6.801], [-1.604, 4.804, 6.804], [-1.607, 8.018, 6.809], [-1.607, 1.595, 6.808], [1.605, 4.803, 6.808], [-1.615, 6.408, 7.936], [-1.6, 3.198, 7.94], [-4.819, 3.222, 7.94], [1.613, 6.398, 7.947], [-4.809, 6.405, 7.948], [-3.213, 3.241, 9.051], [-0.005, 6.372, 9.043], [0.001, 3.159, 9.086], [-3.213, 6.446, 9.093], [-6.401, 3.211, 9.114], [-3.209, 1.601, 10.097], [-0.016, 4.742, 10.182], [-3.206, 4.863, 10.225], [-3.197, 8.045, 10.273], [0.004, 1.577, 10.311], [-1.708, 1.592, 11.325], [-1.513, 7.988, 11.311], [1.547, 4.815, 11.342], [-1.594, 4.804, 11.337], [-4.746, 4.836, 11.474], [1.043, 6.391, 12.396], [-1.246, 6.401, 12.45], [-2.011, 3.222, 12.465], [-4.24, 3.08, 12.492], [-4.669, 6.554, 12.61], [-0.012, 1.297, 13.772], [-4.544, 2.622, 14.764], [-1.714, 3.182, 14.802], [0.893, 3.939, 14.94], [-3.022, 5.504, 14.783], [0.42, 6.792, 15.421], [-3.453, 8.26, 15.417], [-0.198, 2.499, 16.893], [-1.928, 7.312, 17.001], [-6.193, 3.327, 17.09], [-1.055, 4.883, 17.089], [1.682, 4.361, 18.092], [-3.219, 3.108, 17.737], [-0.329, 6.588, 19.032], [-5.184, 4.896, 19.273], [-1.238, 1.079, 18.985], [-2.719, 5.664, 19.186], [-2.34, 8.631, 20.102], [-0.803, 3.771, 20.23], [1.261, 5.821, 21.205], [-3.606, 4.173, 21.436], [-2.74, 1.809, 21.073], [-4.311, 6.583, 21.216]]}, "structure_relaxed_in_r2scan": {"lattice_angstrom": [[3.205, 6.409, 0.0], [-6.409, 3.205, 0.0], [1.658, 1.339, 37.564]], "species": ["La", "La", "Ir", "Ir", "Ir", "Ir", "P", "La", "La", "Ir", "Ir", "P", "P", "P", "P", "P", "B", "B", "B", "B", "B", "P", "P", "P", "P", "P", "B", "B", "B", "B", "B", "P", "P", "P", "P", "P", "B", "B", "B", "B", "B", "P", "P", "P", "P", "P", "B", "B", "B", "B", "B", "P", "P", "P", "P", "P", "B", "B", "B", "B", "B", "P", "P", "P", "P", "P", "B", "B", "B", "B", "B", "P", "P", "P", "P", "P", "B", "B", "B", "B", "B", "P", "P", "P", "P", "P", "B", "B", "B", "B", "B", "P", "P", "P", "P", "P", "B", "B", "B", "B", "B", "P", "P", "P", "P", "P", "B", "B", "B", "B", "B", "P", "P", "P", "P", "P", "La", "Ir", "Ir", "Ir", "La", "La", "P", "Ir", "Ir", "Ir", "Ir", "La", "La", "Ir", "Ir", "Ir", "Ir", "La", "La", "Ir", "Ir", "Ir", "Ir"], "cartesian_positions_angstrom": [[-3.256, 4.926, -15.26], [1.555, 6.523, -15.106], [1.193, 3.656, -14.396], [-1.244, 2.984, -14.327], [-0.53, 8.265, -14.165], [-2.945, 7.824, -14.044], [-2.815, 3.305, -12.669], [-0.829, 5.54, -12.498], [-5.578, 4.475, -12.476], [1.886, 4.862, -11.975], [-1.869, 1.388, -11.915], [-1.623, 3.236, -10.298], [1.636, 3.258, -10.293], [1.615, 6.34, -10.184], [-4.809, 2.777, -10.121], [-1.632, 6.885, -10.098], [0.011, 3.191, -9.159], [-3.176, 3.16, -9.082], [-3.241, 6.469, -9.06], [-0.003, 6.445, -9.049], [-3.21, 9.559, -9.023], [-3.21, 4.81, -7.986], [-0.031, 4.802, -7.969], [0.025, 1.602, -7.968], [-3.144, 1.606, -7.894], [-3.258, 8.003, -7.862], [-4.797, 4.814, -6.823], [-1.621, 4.806, -6.824], [-1.594, 8.012, -6.799], [-1.564, 1.61, -6.785], [1.558, 4.803, -6.776], [-4.799, 3.209, -5.68], [1.589, 3.197, -5.66], [1.6, 6.414, -5.66], [-1.597, 3.214, -5.667], [-1.603, 6.41, -5.675], [-0.002, 6.412, -4.531], [-3.206, 3.205, -4.534], [-3.206, 6.409, -4.536], [0.006, -0.003, -4.536], [-0.006, 3.204, -4.525], [-3.205, 1.602, -3.399], [-3.205, 4.807, -3.399], [-3.205, 8.012, -3.399], [0.0, 1.602, -3.399], [0.0, 4.807, -3.399], [1.602, 4.807, -2.266], [-1.602, 1.602, -2.266], [-1.602, 4.807, -2.266], [-1.602, 8.012, -2.266], [-4.807, 4.807, -2.266], [1.602, 6.409, -1.133], [-1.602, 3.205, -1.133], [-1.602, 6.409, -1.133], [-4.807, 3.205, -1.133], [1.602, 3.205, -1.133], [-3.205, 6.409, 0.0], [0.0, 0.0, 0.0], [0.0, 3.205, 0.0], [0.0, 6.409, 0.0], [-3.205, 3.205, 0.0], [-3.205, 8.012, 1.133], [0.0, 1.602, 1.133], [0.0, 4.807, 1.133], [-3.205, 1.602, 1.133], [-3.205, 4.807, 1.133], [-1.602, 4.807, 2.266], [-1.602, 8.012, 2.266], [-4.807, 4.807, 2.266], [1.602, 4.807, 2.266], [-1.602, 1.602, 2.266], [-1.602, 6.409, 3.399], [-4.807, 3.205, 3.399], [1.602, 3.205, 3.399], [1.602, 6.409, 3.399], [-1.602, 3.205, 3.399], [-0.002, 3.21, 4.533], [-0.0, 6.408, 4.535], [-3.205, 3.198, 4.531], [-3.202, 6.405, 4.535], [-0.001, 0.006, 4.533], [0.001, 4.809, 5.673], [-3.206, 1.601, 5.671], [-3.204, 4.797, 5.664], [-3.203, 8.013, 5.662], [0.003, 1.61, 5.668], [-4.803, 4.813, 6.802], [-1.604, 4.807, 6.801], [-1.608, 8.016, 6.804], [-1.603, 1.596, 6.803], [1.61, 4.805, 6.801], [-1.608, 6.411, 7.933], [-1.598, 3.2, 7.932], [-4.816, 3.22, 7.935], [1.616, 6.397, 7.939], [-4.807, 6.409, 7.942], [-3.208, 3.239, 9.044], [0.002, 6.38, 9.041], [0.001, 3.16, 9.078], [-3.21, 6.444, 9.086], [-6.402, 3.206, 9.101], [-3.207, 1.607, 10.098], [-0.007, 4.746, 10.171], [-3.201, 4.856, 10.213], [-3.191, 8.044, 10.258], [0.001, 1.574, 10.286], [-1.7, 1.599, 11.325], [-1.512, 7.991, 11.306], [1.557, 4.807, 11.337], [-1.587, 4.813, 11.326], [-4.759, 4.829, 11.446], [1.055, 6.392, 12.387], [-1.244, 6.406, 12.451], [-2.003, 3.244, 12.459], [-4.245, 3.099, 12.456], [-4.645, 6.527, 12.573], [-0.016, 1.292, 13.812], [-4.53, 2.555, 14.705], [-1.652, 3.241, 14.781], [0.919, 3.982, 14.927], [-3.094, 5.494, 14.815], [0.446, 6.776, 15.439], [-3.42, 8.29, 15.433], [-0.234, 2.529, 16.926], [-1.952, 7.294, 16.971], [-6.211, 3.363, 17.113], [-1.112, 4.884, 17.15], [1.636, 4.422, 18.077], [-3.272, 3.052, 17.728], [-0.384, 6.561, 19.134], [-5.23, 4.903, 19.296], [-1.29, 1.1, 18.991], [-2.801, 5.697, 19.042], [-2.402, 8.61, 20.119], [-0.838, 3.776, 20.22], [1.176, 5.833, 21.262], [-3.675, 4.167, 21.382], [-2.755, 1.83, 21.11], [-4.325, 6.616, 21.148]]}}], "notes_on_the_results": {"notes": ["in cell 1 the two interfaces together are rich in the semiconductor's anions, as the search could choose among a face's endings and add atoms; a real contact with fewer to draw on could have another barrier", "the chemical potentials given are in the middle of the range that the two crystals allow; the search could add or remove atoms at those, as if from a reservoir, and the interface energy includes what that gained; had the two crystals been their only source, with pure elements left over, the same cells would give about 1.1 J/m², or less if those elements reacted in turn", "at hole barriers under 0.37 eV the Fermi level is inside r²SCAN's own valence band, whose holes may hold the barrier up", "in its cell the two crystals have mixed, so the interface isn't abrupt: the barrier there is that of the mixed layer found, and not of the contact's own crystal and face, and the interface energy includes the heat of that reaction, as far as this thin cell and short search let it go"]}, "run_times": ["structure search with the learned potential PET-MAD (139 atoms): 845 s on 16 vCPUs (AMD EPYC).", "r²SCAN relaxation in our DFT code (139 atoms): 139 s on 16 vCPUs (AMD EPYC).", "r²SCAN single point in our DFT code (139 atoms): 369 s on 16 vCPUs (AMD EPYC)."]}